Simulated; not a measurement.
{"material": "amorphous Sn₄₇In₄₀Ga₁₃ oxide", "nominal_atomic_percent": {"Ga": 4.75, "In": 14.63, "O": 63.44, "Sn": 17.18}, "how_its_cells_were_made": "The learned potential PET-MAD-S 1.6 cooled 6 melts of about 101 atoms (starting temperature 3300 to 3800 K) at 73 to 250 K/ps, with its pressure corrected to DFT's, to 45% of their starting temperature, and then to 300 K in a few ps. VASP, in r²SCAN+rVV10 without spin, then relaxed each glass's atoms and volume at 0 K. Springs kept the hot anions from pairing. So fast a quench leaves more disorder than a real glass has, and the composition may really crystallise or unmix.", "cells": 6, "density": {"method": "The volume that VASP's r²SCAN+rVV10 gave after the learned potential's quench.", "known_error": "It was 4% from the measured density (root mean square) in 45 oxide glasses and dense films.", "g_per_cm3": 6.59}, "thermal_conductivity": {"method": "Calculated by the harmonic theory of Allen and Feldman, in r²SCAN+rVV10 without spin, by our plane-wave PAW DFT code. That relaxed each cell's atoms again at its volume, to 0.003 eV/Å, and found its force constants by perturbation theory, at 500 eV and Γ. They were interpolated to 4×4×4 wavevectors, with the long-ranged forces of the Born charges. A mode's diffusivity sums its couplings to the others by the heat flux, and we gave that sum's delta function a Gaussian's standard deviation of 0.98 to 1.1 meV, which is four spacings of the lower half of the modes. The modes have Bose–Einstein statistics, and the structure is frozen at every temperature. Anharmonicity, the long free paths of sound waves, any electrons' heat and a film's interfaces are left out.", "known_error": "It usually reads low, and it failed its check on films. For about 55 bulk oxide glasses at room temperature, it gave a median 0.8 of the measured value, and 0.65 to 1.1 for eight in ten. About a quarter of those were measured as diffusivities, which we multiplied by our own heat capacities. For 19 oxide and nitride films the median was 0.8 too, but that range was 0.5 to 1.6, and it predicted the changes between one laboratory's films no better than assuming none. In–Zn and In–Ga–Zn oxides read 0.45 to 0.75, and no oxide of Hf or Zr could be checked. Other temperatures are nearly unchecked, and the cold values can be much lower still, as Si₃N₄'s was at 100 K.", "numerical_tests": "In tests on three to fourteen oxide cells each, other k-points, a higher cutoff or HSE06 moved the value at 300 K by under 2%. Twice the atoms moved Al₂O₃'s by 2%, and SiO₂'s by −1 ± 8%. VASP's force constants, with our own sum, agreed within 3% in two cells.", "cautions": ["Some of these results are doubtful; see the notes after them."], "at_300_k_w_per_m_k": 0.815, "its_standard_error_over_the_cells": 0.009, "by_cell_at_300_k_w_per_m_k": {"1": 0.778, "2": 0.807, "3": 0.832, "4": 0.833, "5": 0.829, "6": 0.812}, "thermal_diffusivity_at_300_k_mm2_per_s": 0.328, "by_temperature_w_per_m_k": {"100 K": 0.45, "150 K": 0.595, "200 K": 0.696, "250 K": 0.766, "300 K": 0.815, "400 K": 0.875, "500 K": 0.908, "600 K": 0.927}, "notes_on_the_results": {"cautions": ["In cells 1 and 4, some interpolated modes away from Γ are imaginary, and are left out."]}}, "minimum_thermal_conductivity": {"method": "Cahill and Pohl's formula, for comparison, with the speeds of sound from Voigt's averages of VASP's r²SCAN+rVV10 elastic constants. For those a learned potential proposed how the ions follow a strain.", "known_error": "For about 75 oxides and nitrides, the value at 300 K was a median 1.0 times the measured one, and 0.7 to 1.6 for eight in ten. Such cells' Young's moduli average about a fifth under the measured ones, so the speeds are probably a tenth low.", "longitudinal_and_transverse_speeds_km_per_s": [5.18, 2.59], "at_300_k_w_per_m_k": 0.94, "at_high_temperature_w_per_m_k": 1.1}, "thermodynamics": {"method": "Our harmonic sums over the same r²SCAN+rVV10 modes of our DFT code, at constant volume.", "known_error": "They weren't checked against measurements. They leave out anharmonicity, expansion, the glass transition and the configurational entropy.", "heat_capacity_j_per_g_k": {"100 K": 0.163, "150 K": 0.24, "200 K": 0.3, "250 K": 0.345, "300 K": 0.377, "400 K": 0.419, "500 K": 0.442, "600 K": 0.456}, "vibrational_entropy_at_300_k_j_per_k_and_mole_of_atoms": 20.7, "zero_point_energy_mev_per_atom": 65.9}, "vibrations": {"method": "Our sums over the same harmonic r²SCAN+rVV10 modes and Allen–Feldman diffusivities of our DFT code, with the cells pooled. A participation ratio is 1 where all atoms share a mode's energy equally.", "known_error": "They weren't checked against measurements. In four cells of various glasses, VASP's wavenumbers agreed within about 5 cm⁻¹ (root mean square). So small a cell describes the lowest band poorly, and overstates a localised mode's participation ratio.", "columns": ["per cent of the modes", "their mean diffusivity in mm²/s", "per cent of the conductivity at 300 K", "their mean participation ratio at Γ", "per cent of the infrared intensity at Γ, by the Born charges of every cell"], "by_wavenumber_per_cm": {"0 to 50": [1.7, 0.923, 6.2, 0.18, 0.2], "50 to 100": [8.1, 0.513, 16.4, 0.27, 1.2], "100 to 150": [10.7, 0.432, 17.9, 0.31, 2.2], "150 to 200": [9.8, 0.396, 14.6, 0.37, 4.5], "200 to 250": [9.2, 0.314, 10.5, 0.39, 6.3], "250 to 300": [8.0, 0.24, 6.6, 0.37, 7.9], "300 to 350": [6.3, 0.21, 4.3, 0.32, 9.5], "350 to 400": [5.8, 0.227, 4.1, 0.28, 10.0], "400 to 450": [5.7, 0.239, 3.9, 0.26, 12.4], "450 to 500": [6.0, 0.245, 3.9, 0.26, 12.8], "500 to 550": [6.3, 0.264, 4.0, 0.27, 11.1], "550 to 600": [6.0, 0.254, 3.3, 0.25, 8.1], "600 to 650": [5.5, 0.212, 2.3, 0.22, 5.7], "650 to 700": [4.9, 0.164, 1.4, 0.17, 3.8], "700 to 750": [3.6, 0.093, 0.5, 0.11, 2.6], "750 to 800": [1.9, 0.031, 0.1, 0.04, 1.2], "800 to 850": [0.5, 0.013, 0.0, 0.02, 0.5]}}, "dielectric_response": {"method": "Perturbation theory in r²SCAN+rVV10 by our DFT code, on a shifted 2×2×2 mesh, with the ions' part from the harmonic modes at Γ. One soft mode can dominate that part in a cell, so these are medians over every cell.", "known_error": "These weren't themselves checked against measurements. In 356 oxide cells both constants were a median 2% above those of a method in VASP, whose static constant erred by about 25% against measured oxides. That one was 1.6 to 1.8 times too high for five of nine films with much La or Zr, and only 0.4 to 0.6 of the four highest measured constants, those of Nb₂O₅, SrTa₂O₆, LaLuO₃ and a bismuth borate.", "electronic_dielectric_constant": 4.31, "static_dielectric_constant": 16.5, "mean_born_charges_e": {"Ga": 3.05, "In": 3.36, "O": -2.1, "Sn": 4.03}}, "notes_on_the_results": {"remarks": ["1 of the 6 melts showed Bragg peaks at first, and ended amorphous only when cooled again, faster."]}, "run_times": ["r²SCAN+rVV10 relaxation, perturbation theory with a field and Allen–Feldman sums in our DFT code, 6 runs (96 to 104 atoms): 642 to 819 s each on 16 vCPUs (AMD EPYC)."]}